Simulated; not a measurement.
{"material": "amorphous Ge₃₈Sb₂₅Se₃₇", "family": "infrared chalcogenide glasses", "design": {"base": "Se", "second": "Ge", "second_percent": 38, "third": "Sb", "third_percent": 25, "fourth": null, "fourth_percent": 0}, "nominal_atomic_percent": {"Ge": 38.0, "Sb": 25.0, "Se": 37.0}, "method": "One cell of this glass, which learned potentials quenched from the melt and DFT then relaxed. One cell's values scatter about the glass's. The melts were cooled under a load, which was chosen to bring six trial glasses near their measured densities. So fast a quench leaves more disorder than a real glass has, and the composition may really crystallise or unmix. VASP then calculated the cells in r²SCAN+rVV10 at one k-point, without spin. A learned potential proposes how the ions follow a strain or a field, and directions in which it slides are pinned. That can leave one cell's modulus a fifth too high. The moduli are Voigt's averages, an upper bound. Neighbours are counted within 0.4 Å of the sum of their covalent radii but not across four-membered rings, and their means are over the atoms. The mean bond length averages each kind of bond's median. The formation energy is from the elements' crystals and molecules, with no correction. The electrons' responses are plain r²SCAN's. The spectrum is of independent electrons on a finer mesh, with the empty bands raised by HSE06's shift. Tauc's line is fitted where α is 100,000 to 400,000 per cm. The index is at 1550 nm, from that spectrum alone. The index leaves out the defects' absorption, below the Tauc gap or under 0.25 eV in r²SCAN. A nearly gapless cell's index can be a fifth from the others'.", "check_against_measurements": {"summary": "Against measurements on chalcogenide films and glasses, this method's mean error, and its root-mean-square error in a change, were: density 3% low and 4% (32 cases, and 1 with no value); Young's modulus 14% low and 20% (32 cases); index 7% high and 11% (18 cases); dielectric constant κ 4% high and 24% (8 cases, and 2 with no value); Tauc gap 22% low and 29% (27 cases). Over amorphous materials of all sorts, they were 1% high and 2% for 50 bond lengths, and 1% high and 13% for 53 coordination numbers. Between like materials the Tauc gap did no better than predicting no change. There were too few cases to judge dielectric constant κ. No formation energy or thermal conductivity was compared.", "properties": {"density": {"bar": "met", "least_change_taken_as_resolved": "10%"}, "Young's modulus": {"bar": "missed, with an error in a change of 20%, against a bar of 13% and 44% for predicting no change", "least_change_taken_as_resolved": "22%"}, "refractive index": {"bar": "missed, with an error in a change of 11%, against a bar of 3.5% and 22% for predicting no change", "least_change_taken_as_resolved": "13%"}, "mean bond length": {"bar": "missed, with an error in a change of 2.7% among films, against a bar of 2% and 22% for predicting no change", "least_change_taken_as_resolved": "4%"}, "mean coordination number": {"bar": "missed, with an error in a change of 13% (15% among films), against a bar of 10% and 69% for predicting no change", "least_change_taken_as_resolved": "17%"}}, "failed": {"Tauc gap, between like materials": "an error in a change of 29%, against a bar of 9% and 24% for predicting no change"}}, "atoms_in_the_cell": {"Ge": 39, "Sb": 26, "Se": 38}, "density_g_per_cm3": 5.258, "youngs_modulus_gpa": 31.191, "mean_coordination": 3.087, "mean_bond_length_angstrom": 2.588, "formation_energy_ev_per_atom": -0.022, "refractive_index": 4.722, "bulk_modulus_gpa": 26.114, "shear_modulus_gpa": 11.988, "hse06_gap_between_levels_at_gamma_ev": 0.655, "failures": ["It gave no response to a field. Its gap in r²SCAN is under 0.25 eV, which is too narrow for a finite field."], "structure_from_the_learned_potential": {"cubic_cell_side_angstrom": 14.174, "positions_angstrom": {"Ge": [[14.152, 11.878, 12.127], [2.372, 6.289, 11.64], [11.356, 13.556, 6.135], [0.189, 13.965, 7.17], [4.264, 14.11, 13.083], [5.652, 2.838, 0.729], [9.273, 1.007, 0.082], [4.633, 6.577, 6.724], [2.294, 13.007, 8.103], [1.698, 13.303, 1.103], [10.212, 8.534, 11.843], [4.939, 9.659, 8.935], [1.09, 6.565, 7.718], [10.62, 4.629, 7.037], [12.125, 12.546, 13.593], [4.577, 0.302, 6.369], [7.246, 11.123, 2.028], [9.394, 9.159, 8.407], [8.878, 3.011, 7.702], [9.798, 6.52, 10.367], [12.929, 5.317, 13.455], [11.51, 6.371, 8.586], [1.593, 8.928, 6.94], [4.088, 8.941, 6.694], [7.399, 6.626, 9.696], [9.809, 0.716, 7.586], [6.845, 5.912, 7.456], [12.679, 3.59, 6.285], [8.774, 9.41, 13.716], [8.757, 13.014, 1.348], [1.545, 10.592, 8.944], [6.553, 3.476, 6.972], [9.142, 2.693, 10.25], [1.766, 3.559, 13.819], [7.903, 1.089, 12.153], [11.879, 13.231, 10.195], [4.838, 9.673, 4.419], [13.451, 0.007, 4.864], [12.585, 2.259, 4.207]], "Sb": [[3.602, 8.319, 1.317], [12.059, 8.381, 1.399], [14.047, 3.517, 10.75], [2.124, 3.237, 6.176], [13.276, 2.584, 0.158], [4.668, 5.424, 4.28], [0.261, 3.449, 2.692], [8.668, 9.379, 3.408], [10.03, 2.383, 3.659], [6.335, 0.824, 2.368], [9.674, 5.78, 4.787], [10.804, 11.43, 4.505], [6.798, 6.297, 13.069], [1.681, 1.251, 3.904], [0.284, 5.362, 5.416], [0.076, 2.357, 8.003], [13.816, 6.282, 9.964], [7.964, 13.059, 8.503], [11.932, 8.691, 7.33], [4.421, 2.026, 4.282], [6.184, 9.959, 14.116], [5.939, 7.707, 2.931], [0.92, 8.865, 4.189], [10.454, 3.251, 1.03], [5.219, 11.876, 11.745], [13.458, 11.921, 3.367]], "Se": [[6.952, 0.052, 6.403], [1.121, 6.148, 13.816], [10.363, 11.241, 0.528], [7.1, 4.088, 4.624], [9.427, 7.844, 1.342], [6.297, 4.895, 10.952], [11.023, 0.291, 12.712], [4.781, 13.319, 1.127], [6.118, 11.695, 4.076], [3.578, 3.708, 1.384], [3.627, 0.889, 8.499], [9.635, 13.595, 3.527], [12.366, 8.521, 12.967], [12.648, 12.39, 7.851], [6.68, 8.823, 10.417], [2.446, 3.693, 11.349], [1.631, 11.299, 13.711], [0.012, 13.91, 10.902], [11.282, 1.417, 9.446], [7.622, 12.829, 12.096], [13.139, 13.624, 1.355], [10.148, 4.457, 11.604], [2.802, 10.461, 3.321], [5.151, 12.037, 9.046], [2.039, 0.747, 13.37], [13.839, 10.209, 10.442], [3.06, 9.393, 10.377], [5.564, 1.968, 12.577], [3.185, 5.535, 8.321], [8.537, 10.992, 7.038], [2.241, 6.824, 3.159], [4.267, 6.528, 13.469], [12.428, 5.865, 1.693], [8.056, 7.417, 6.068], [11.642, 7.751, 4.936], [7.342, 4.505, 0.727], [10.256, 10.395, 10.403], [3.313, 12.461, 5.987]]}}, "structure_relaxed_by_dft": {"cubic_cell_side_angstrom": 14.165, "positions_angstrom": {"Ge": [[0.007, 11.881, 12.089], [2.451, 6.109, 11.445], [11.258, 13.536, 6.084], [0.149, 13.755, 7.153], [4.326, 14.071, 13.883], [5.679, 3.108, 0.954], [9.239, 1.02, 0.04], [4.807, 6.642, 6.808], [2.255, 12.802, 8.032], [1.479, 13.047, 1.3], [10.351, 8.514, 11.865], [5.03, 9.704, 8.918], [1.199, 6.528, 7.733], [10.557, 4.543, 7.062], [12.1, 12.617, 13.458], [4.595, 0.238, 6.483], [6.969, 11.196, 1.71], [9.484, 9.11, 8.182], [8.839, 2.83, 7.712], [9.952, 6.471, 10.479], [12.897, 5.362, 13.553], [11.541, 6.236, 8.62], [1.689, 8.923, 6.99], [4.18, 8.98, 6.681], [8.068, 7.33, 9.156], [9.804, 0.539, 7.751], [7.099, 6.042, 7.336], [12.646, 3.51, 6.347], [8.675, 9.549, 13.422], [8.732, 12.915, 1.132], [1.617, 10.49, 8.971], [6.669, 3.614, 6.719], [8.254, 3.054, 10.285], [1.865, 3.639, 13.818], [7.646, 1.2, 12.25], [12.115, 13.211, 10.128], [4.895, 9.675, 4.382], [13.423, 14.154, 4.868], [12.649, 2.275, 4.204]], "Sb": [[3.37, 8.621, 1.332], [11.92, 8.449, 1.328], [14.133, 3.346, 10.73], [2.041, 3.078, 6.37], [13.256, 2.667, 0.3], [4.574, 5.551, 4.344], [0.401, 3.443, 2.772], [8.361, 9.286, 3.01], [10.09, 2.601, 3.688], [6.637, 1.402, 2.803], [9.803, 5.541, 4.651], [10.559, 11.442, 4.442], [6.724, 6.064, 12.382], [1.771, 1.238, 4.0], [0.316, 5.262, 5.482], [14.053, 2.129, 8.053], [13.859, 6.17, 9.949], [7.898, 12.764, 8.692], [12.026, 8.627, 7.487], [4.436, 2.261, 4.623], [5.563, 9.916, 13.995], [5.8, 7.711, 2.777], [0.694, 9.021, 4.437], [10.441, 3.281, 0.983], [4.793, 12.092, 12.13], [13.311, 11.863, 3.41]], "Se": [[6.957, 0.047, 6.689], [1.13, 6.106, 13.678], [10.382, 11.237, 0.342], [7.308, 4.324, 4.408], [9.347, 7.776, 0.949], [6.223, 4.387, 10.424], [10.835, 0.239, 12.511], [5.0, 13.669, 1.965], [6.468, 11.484, 4.138], [3.614, 4.022, 1.537], [3.452, 0.7, 8.577], [9.627, 13.559, 3.269], [12.545, 8.589, 12.957], [12.54, 12.215, 7.748], [6.548, 8.622, 10.473], [2.537, 3.5, 11.222], [1.468, 11.146, 13.788], [0.337, 13.872, 10.812], [11.455, 1.289, 9.359], [7.322, 12.943, 12.148], [13.085, 13.644, 1.301], [9.946, 4.297, 11.53], [2.951, 10.521, 3.172], [5.176, 12.02, 9.07], [2.077, 0.654, 13.816], [13.842, 10.212, 10.361], [3.135, 9.309, 10.358], [5.363, 1.928, 12.948], [3.331, 5.623, 8.412], [8.277, 10.796, 7.008], [2.225, 6.903, 3.678], [4.304, 6.445, 13.109], [12.577, 6.027, 1.78], [8.116, 7.537, 5.714], [12.299, 7.796, 5.035], [7.359, 4.669, 0.395], [10.276, 10.272, 10.199], [3.313, 12.454, 5.877]]}}, "run_times": ["melt and quench on a learned NEP in LAMMPS, and an anneal on PET-MAD-S 1.6, 6 runs (97 to 103 atoms): 874 to 1,214 s each on 4 vCPUs (AMD EPYC).", "r²SCAN+rVV10 relaxation in VASP, 6 runs (97 to 103 atoms): 571 to 1,539 s each on 16 vCPUs (AMD EPYC, Intel Xeon).", "r²SCAN response to a field in VASP (97 atoms): 1,852 s on 16 vCPUs (AMD EPYC).", "r²SCAN+rVV10 force constants in VASP (97 atoms): 442 s on 16 vCPUs (AMD EPYC).", "r²SCAN+rVV10 elastic constants in VASP, 6 runs (97 to 103 atoms): 637 to 1,328 s each on 16 vCPUs (AMD EPYC, Intel Xeon).", "HSE06 levels in VASP, 4 runs (97 to 103 atoms): 144 to 189 s each on 16 vCPUs (AMD EPYC).", "r²SCAN optical spectrum in VASP, 4 runs (97 to 103 atoms): 322 to 440 s each on 16 vCPUs (AMD EPYC, Intel Xeon).", "r²SCAN response to a field in VASP, with no result, 3 runs: 80 to 9,839 s each on 16 vCPUs (AMD EPYC)."]}